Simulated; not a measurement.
{"formula": "Pb3Yb4O12", "space_group": "P-1", "property": "band gap", "method": {"name": "HSE06, without phonons or spin–orbit coupling", "program": "dft", "known_error": "We have no test on such magnets, and in our tests on 44 magnetic insulators of 3d metals HSE06 missed the measured gap by 0.7 eV on average."}, "notes": ["Whether the gap is direct is judged in the zone of the magnetic cell, which is twice as large as the crystal's primitive cell and folds its bands.", "Spin–orbit coupling, which is left out, splits a partly filled f shell, and may change this gap markedly.", "The remaining notes are on the crystal's structure and ground state.", "r²SCAN binds trivalent Yb too weakly, by about 0.6 eV for each Yb atom beyond its usual error, and divalent YbCl₂ by 0.4, in our tests against measurement. It also puts Yb's filled 4f levels too high, which narrows the gap of a compound of divalent Yb or closes it.", "r²SCAN can choose the wrong magnetic order, or give one to a crystal that really has none."], "caution": "The crystal's structure or ground state is in some doubt; see the notes after the results.", "structure": {"cell": {"a": 6.36, "b": 6.418, "c": 6.599, "alpha": 100.44, "beta": 98.74, "gamma": 99.42}, "sites": [["Pb", "1a", 0, 0, 0], ["Pb", "2i", 0.1492, 0.6017, 0.3232], ["Yb", "2i", 0.3045, 0.1313, 0.6101], ["Yb", "2i", 0.3967, 0.6997, 0.8628], ["O", "2i", 0.0461, 0.675, 0.8953], ["O", "2i", 0.0761, 0.9239, 0.3163], ["O", "2i", 0.1785, 0.4242, 0.5805], ["O", "2i", 0.3193, 0.0645, 0.9369], ["O", "2i", 0.4238, 0.8169, 0.5731], ["O", "2i", 0.4238, 0.5871, 0.1736]], "relaxed_in": "r²SCAN", "starting_structure": "a guess, made by putting other elements into another crystal's structure, and relaxing or resizing it with learned potentials"}, "values": {"band_gap_eV": 2.51, "gap_type": "indirect", "least_direct_gap_eV": 2.6, "band_gap_with_spin_orbit_eV": null}, "ground_state": {"method": "r²SCAN", "program": "dft", "energy_above_hull_meV_per_atom": 0, "band_gap_eV": 0.87, "band_gap_with_spin_orbit_eV": 0.69, "magnetic_order": "antiferromagnetic", "kind_of_order_is_decided_in_this_method": false}, "notes_on_the_results": {"notes": ["HSE06 with spin–orbit coupling isn't set up here for magnets. The change that the coupling makes in r²SCAN would leave a gap of 2.34 eV, but what it does to this partly filled shell there needn't hold in HSE06.", "The remaining notes are on the crystal's structure and ground state.", "The magnetic order is undecided, since the lowest states are too close to rank with confidence.", "The ground state's band edges weren't searched for again with spin–orbit coupling, so its gap with that may be too wide."]}, "run_times": {"this_property": ["HSE06 single point with band energies (38 atoms, 18 k-points, bands at 9 k-points, spin-polarised): 38 min on 32 vCPUs (Intel Xeon)."]}}